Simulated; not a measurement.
{"formula": "SrGd2Al2O7", "space_group": "I4/mmm", "property": "magnetic ground state among collinear orders", "method": {"name": "r²SCAN", "program": "dft", "known_error": "On compounds whose moments are Gd's in our tests, it told rightly whether a magnet has a net moment or is an antiferromagnet in 74 of 88, and gave a net moment to 14 of the 68 antiferromagnets. Its competing phases and elements may have used one too. Put on one zero, their energies agreed within 0.13 meV per atom in nine of ten, but about one magnetic run in fifty ended in another state."}, "notes": ["The moments are spins alone, and a site's is that within a sphere whose radius is about 0.4 of its atom's shortest bond.", "The gap in r²SCAN is typically 20 to 30% too narrow, by our tests."], "caution": "Some of these results are doubtful; see the notes after them.", "values": {"magnetic_order": "antiferromagnetic", "kind_of_order_is_decided_in_this_method": true, "net_moment_μB_per_formula_unit": 0.0, "site_moments_μB": {"Gd": [6.85, -6.85]}, "list_of_orders": [{"order": "the ground state's order (spins opposed in all of the Gd–Gd pairs at 3.71 Å, half at 3.77 Å, none at 5.24 Å and all at 7.16 Å)", "energy_meV_per_magnetic_atom": -2.2}, {"order": "spins opposed in all of the Gd–Gd pairs at 3.71 Å, half at 3.77 Å, none at 5.24 Å and none at 7.16 Å", "energy_meV_per_magnetic_atom": -2.2}, {"order": "spins opposed in none of the Gd–Gd pairs at 3.71 Å, all at 3.77 Å, none at 5.24 Å and all at 7.16 Å", "energy_meV_per_magnetic_atom": -2.0}, {"order": "spins opposed in none of the Gd–Gd pairs at 3.71 Å, all at 3.77 Å, none at 5.24 Å and none at 7.16 Å", "energy_meV_per_magnetic_atom": -2.0}, {"order": "spins opposed in half of the Gd–Gd pairs at 3.71 Å, half at 3.77 Å, all at 5.24 Å and none at 7.16 Å", "energy_meV_per_magnetic_atom": -1.8}, {"order": "parallel spins", "energy_meV_per_magnetic_atom": 0}]}, "structure": {"cell": {"a": 3.707, "c": 19.732}, "sites": [["Sr", "2a", 0, 0, 0], ["Gd", "4e", 0, 0, 0.1815], ["Al", "4e", 0, 0, 0.4053], ["O", "2b", 0, 0, 0.5], ["O", "4e", 0, 0, 0.2964], ["O", "8g", 0, 0.5, 0.104]], "relaxed_in": "r²SCAN", "starting_structure": "a calculated one from the Materials Project"}, "ground_state": {"method": "r²SCAN", "program": "dft", "energy_above_hull_meV_per_atom": 0}, "notes_on_the_results": {"notes": ["By their coarse meshes of k-points, the list's energies can be several meV off.", "Spins are opposed in all of the Gd–Gd pairs at 3.71 Å and in half at 3.77 Å. The pairs that O bridges at over 140° are Gd–O–Gd at 5.24 Å (161°), all parallel.", "This is the lowest state found from eight collinear starts. The list's distances and energies, per Gd, are from rougher runs with fewer k-points, on the structure relaxed from parallel spins. With the full k-points, and relaxed only where that promised a gain, this state lies 2.2 meV per Gd below parallel spins. Relaxing this order promised next to no gain, so its structure is the one to which the parallel start relaxed. The list leaves out further states, from −1.8 up."]}}